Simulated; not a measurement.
{"formula": "IrZn8", "space_group": "I4/mmm", "property": "orbital make-up of the electronic states", "method": {"name": "r²SCAN, with Löwdin's projections of the states", "program": "our DFT code", "known_error": "In our tests on 61 crystals, our DFT code and VASP agreed within 0.05 eV on a centre and 1 point on a share nine times in ten, but another choice of orbitals often changes a share by 10 to 60% of itself, and typically moves a centre by 0.1 eV, or by 0.3 for an early metal's d and 0.7 for a metal's p."}, "notes": ["Our DFT code projects the states on free atoms' orbitals, made orthogonal by Löwdin's method, and our own script averages over energy, so counts and shares are approximate.", "A shell's centre is the mean energy of the middle 80% of its filled states, over all its element's atoms, and its marks are the means around their 10% and 90% points. Its count includes its share of the bonds, so a formally empty shell has one too.", "In our tests against measurement (in arXiv:1505.05245 and arXiv:2007.11150), r²SCAN put the d states of Zn and Cd 1.6 to 3.2 eV too high.", "Energies are from the Fermi level, and states are counted down to −12 eV, or −17 for Zn 3d. A shell may have gaps between its marks, so its centre is a mean and needn't be a level. Weight in a distant band can pull a mark far out, and the centre too.", "Densities of states are of both spins, and are converged to about 5%, except beside narrow peaks and in dips. Those at the Fermi level are averaged over about 0.1 eV, so beside a steep edge they take in its tail.", "These states are calculated without spin–orbit coupling, which would split Ir 5d."], "caution": "Some of these results are doubtful; see the notes after them.", "values": {"filled_shells": {"Ir 5d": {"electrons_per_atom": 8.7, "centre_eV": -2.64, "lower_mark_eV": -5.5, "upper_mark_eV": -0.9}, "Zn 3d": {"electrons_per_atom": 10.0, "centre_eV": -7.89, "lower_mark_eV": -8.6, "upper_mark_eV": -7.3}}, "states_at_the_fermi_level_per_eV_per_atom": 0.25, "mean_states_per_eV_per_atom_in_ranges_from_the_fermi_level": {"−1.5 to 0 eV": 0.42, "−0.3 to 0 eV": 0.28, "0 to 0.3 eV": 0.24, "0 to 1.5 eV": 0.27}, "shares_at_the_fermi_level_percent": {"Ir 5d": 18, "Zn 3d": 2, "the rest": 80}, "states_at_the_fermi_level_per_eV_per_atom_of_its_element": {"Ir 5d": 0.41, "Zn 3d": 0.007}}, "structure": {"cell": {"a": 8.157, "c": 3.741}, "sites": [["Ir", "2a", 0, 0, 0], ["Zn", "8h", 0.3351, 0.3351, 0], ["Zn", "8i", 0.3322, 0, 0]], "relaxed_in": "r²SCAN", "starting_structure": "a calculated one from the Alexandria database"}, "ground_state": {"method": "r²SCAN", "program": "our DFT code", "energy_above_hull_meV_per_atom": 82, "magnetic_order": "none"}, "notes_on_the_results": {"notes": ["Within 1.5 eV of the Fermi level the density of states, per eV and atom and averaged over about 0.1 eV, is highest (0.73) at −1.15 eV. It stays above half of that from −1.48 to −0.88 eV. Within 1.5 eV of the Fermi level it is lowest (0.23) at +0.60 eV.", "The rest of the states lies in shells that aren't named, such as most elements' outer s, or in no orbital, as between the atoms. At the Fermi level it is so large that the named shells are a poor description. Most metals' empty p shells aren't projected on, so their neighbours' counts and shares take in part of that weight."]}, "run_times": {"this_property": ["Our DFT code, r²SCAN single point with density of states (9 atoms, 10×10×10 k-mesh, 19×19×19 k-mesh for the density of states): 17 s on 16 vCPUs (AMD EPYC)."]}}